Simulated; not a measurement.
{"formula": "RbYbCl3", "space_group": "P6_3/mmc", "property": "effective masses", "method": {"name": "r²SCAN+rVV10 without spin–orbit coupling or phonons, as the bare bands' conductivity masses, averaged over each edge's carriers at 300 K", "program": "The DFT code and BoltzTraP2 26.3.1"}, "notes": ["A carrier's mass is the harmonic mean over directions.", "The distance to the next band is the least at one k-point, among the states within 0.1 eV of the edge.", "A density-of-states mass gives the effective density of states at 300 K, and can lie under the conductivity mass where a band isn't parabolic.", "Spin–orbit coupling on its heavy atoms can change the masses markedly.", "Values are capped at 50 mₑ. A heavier mass is only rough, and the interpolation's noise can make it far too light.", "The remaining notes are on the crystal's structure and ground state.", "r²SCAN binds trivalent Yb too weakly, by about 0.6 eV for each Yb atom beyond its usual error, and divalent YbCl₂ by 0.4, in our tests against measurement.", "r²SCAN puts ytterbium's filled 4f states too high, so the real gap may be much wider than r²SCAN's.", "With spin–orbit coupling a gap in r²SCAN+rVV10 is usually too narrow, so it needn't be nearer the real one than the gap without."], "caution": "Some of these results are doubtful; see the notes after them.", "structure": {"cell": {"a": 7.194, "c": 6.695}, "sites": [["Rb", "2c", "1/3", "2/3", 0.25], ["Yb", "2a", 0, 0, 0], ["Cl", "6h", 0.8301, 0.6602, 0.25]], "relaxed_in": "r²SCAN+rVV10", "starting_structure": "a calculated one from the Alexandria database"}, "values": {"electron_mass_mₑ": 0.51, "electron_masses_by_direction_mₑ": {"in the ab plane": 0.8, "along c": 0.3}, "electron_density_of_states_mass_mₑ": 0.55, "effective_density_of_conduction_states_at_300_K_per_cm3": 1e+19, "conduction_bottom_at": "Γ", "distance_to_the_next_conduction_band_eV": 0.69, "hole_mass_mₑ": 47, "hole_masses_by_direction_mₑ": {"in the ab plane": "over 50", "along c": 16}, "hole_density_of_states_mass_mₑ": 36, "effective_density_of_valence_states_at_300_K_per_cm3": 5.4e+21, "valence_top_at": "K", "distance_to_the_next_valence_band_eV": 0.0}, "ground_state": {"method": "r²SCAN+rVV10", "program": "dft", "energy_above_hull_meV_per_atom": 72, "magnetic_order": "none"}, "notes_on_the_results": {"notes": ["Holes, whose edge lies at K: 570 mₑ in the ab plane and 16.5 along c, with a harmonic mean of 46.8. Their density-of-states mass, with all bands and valleys, is 36.1 mₑ. At the edge's own wavevector, the next band lies 0.05 eV lower. Among the states within 0.1 eV of the edge, that vertical distance falls to zero.", "With spin–orbit coupling the valence top is at Γ, so the holes' masses may differ from these.", "The gap of these bands, 0.45 eV, is well under HSE06's, 2.60, so a light band's mass is probably too light.", "r²SCAN+rVV10 puts ytterbium's filled 4f states too high, so the holes here may be theirs where a real crystal's aren't.", "The remaining notes are on the crystal's structure and ground state.", "The crystal lies 72 meV per atom above another structure of this formula, one built by analogy with a form of RbSrCl₃, in space group Pnma.", "Spin–orbit coupling takes the ground state's density of states at the Fermi level from 0.00 to 1.39 per eV per atom."], "on_the_method": {"known_error": "We have no test on bands as narrow as its holes', whose masses depend strongly on the functional, and whose real carriers often hop as small polarons."}}, "run_times": {"this_property": ["r²SCAN+rVV10 single point with band energies, 2 runs (10 atoms, 5×5×5 k-mesh): 9 s (bands at 30 k-points) and 10 s (bands at 28 k-points) on 4 vCPUs (Intel Xeon).", "r²SCAN+rVV10 single point with band energies, 4 runs (10 atoms, 5×5×5 k-mesh): from 8 s (bands at 63 k-points) to 19 s (bands at 320 k-points) on 16 vCPUs (Intel Xeon), summing to 52 s.", "BoltzTraP2, band interpolation and Boltzmann transport (10 atoms, 15 bands, 167 irreducible k-points): 16 s on 4 vCPUs (AMD EPYC).", "Together these used 16 vCPU-minutes."]}}